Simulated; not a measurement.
{"formula": "Y5PdIn4", "space_group": "P4/mmm", "property": "magnetic ground state among collinear orders", "method": {"name": "r²SCAN", "program": "dft", "known_error": "On metals with no moment on V to Ni or in an f shell in our tests, it told rightly whether a magnet has a net moment or is an antiferromagnet in 4 of 7, gave moments to 7 of 18 that have no magnetic order, and made weak magnets' moments several times too large. Its competing phases and elements may have used any of our builds. Put on one zero, their energies agreed within 0.13 meV per atom in nine of ten, but about one magnetic run in fifty ended in another state."}, "notes": ["The moments are spins alone, and a site's is that within a sphere whose radius is about 0.4 of its atom's shortest bond.", "A label such as Y1 counts that element's sites, in the structure's order."], "caution": "Some of these results are doubtful; see the notes after them.", "values": {"magnetic_order": "antiferromagnetic", "kind_of_order_is_decided_in_this_method": false, "net_moment_μB_per_formula_unit": 0.0, "site_moments_μB": {"Y1": [0.19, -0.19], "Y2": [0.16, -0.16]}, "list_of_orders": [{"order": "the ground state's order (spins opposed in none of the Y1–Y1 pairs at 3.50 Å, all of the Y1–Y2 pairs at 4.34 Å and all of the Y2–Y2 pairs at 12.14 Å)", "energy_meV_per_magnetic_atom": -3.5}, {"order": "spins opposed in none of the Y1–Y1 pairs at 3.50 Å, all of the Y1–Y2 pairs at 4.34 Å and none of the Y2–Y2 pairs at 12.14 Å", "energy_meV_per_magnetic_atom": -3.5}, {"order": "parallel spins (0.2 μB on only 1/3 of the Y)", "energy_meV_per_magnetic_atom": 0}]}, "structure": {"cell": {"a": 3.514, "c": 20.611}, "sites": [["Y", "1a", 0, 0, 0], ["Y", "2g", 0, 0, 0.2084], ["Y", "2g", 0, 0, 0.4165], ["Pd", "1d", 0.5, 0.5, 0.5], ["In", "2h", 0.5, 0.5, 0.1042], ["In", "2h", 0.5, 0.5, 0.3119]], "relaxed_in": "r²SCAN", "starting_structure": "a calculated one from the Alexandria database"}, "ground_state": {"method": "r²SCAN", "program": "dft", "energy_above_hull_meV_per_atom": 46}, "notes_on_the_results": {"notes": ["By their coarse meshes of k-points, the list's energies can be several meV off.", "The magnetic order is undecided, since the lowest states are too close to rank with confidence. One of them has a net moment of 0.6 μB per formula unit, and the values are for another. Spins are parallel out to 3.51 Å, and opposed in all of the Y1–Y2 pairs at 4.29 Å and in none of the Y1–Y1 pairs at 4.97 Å. The spins form alternating (001) layers, 4.3 to 12.0 Å apart. DFT often gives a metal weak moments that the real one lacks, so this one's may not be real.", "This is the lowest state found from seven collinear starts. The list's distances and energies, per magnetic atom, are from rougher runs with fewer k-points, on the structure relaxed from parallel spins. With the two compared states relaxed and with the full k-points, this state lies 2.8 meV per magnetic atom below parallel spins. The list leaves out further states, from +2.9 up. The atoms that count as magnetic here are 3/5 of the Y."]}}